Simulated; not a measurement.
{"formula": "FeSc(AsO4)2", "space_group": "I-4m2", "property": "band gap and magnetic moments under pressure", "method": {"name": "r²SCAN+U (U = 2.5 eV on Fe), from cells of slightly less and more volume with the shape and atoms relaxed, at 0 K", "program": "dft", "known_error": "In our tests of r²SCAN on nine mostly stiff crystals without moments, the gap's dE/d ln V was on average 1.0 eV from the measured one and its dE/dP 7 meV per GPa, though a soft crystal's error per GPa can be many times that, and those tests say nothing of a magnet's slopes."}, "notes": ["The remaining notes are on the crystal's structure and ground state.", "In our tests on oxides, the gap in r²SCAN with a U missed measured ones by 0.5 eV on average, and was about as often too wide as too narrow.", "r²SCAN+U can choose the wrong magnetic order, or give one to a crystal that really has none."], "structure": {"cell": {"a": 6.626, "c": 6.107}, "sites": [["Fe", "2a", 0, 0, 0], ["Sc", "2c", 0, 0.5, 0.25], ["As", "2b", 0, 0, 0.5], ["As", "2d", 0, 0.5, 0.75], ["O", "8i", 0.1871, 0, 0.6855], ["O", "8i", 0.3095, 0, 0.0656]], "relaxed_in": "r²SCAN+U (U = 2.5 eV on Fe)", "starting_structure": "a calculated one from the Alexandria database"}, "values": {"gap_slope_with_pressure_meV_per_GPa": 28.5, "gap_slope_with_log_volume_eV": -4.6, "least_direct_gap_slope_with_log_volume_eV": -4.58, "log_moment_slope_with_log_volume": 0.04, "hydrostatic_bulk_modulus_GPa": 161}, "ground_state": {"method": "r²SCAN+U", "program": "dft", "energy_above_hull_meV_per_atom": 54, "band_gap_eV": 2.67, "magnetic_order": "antiferromagnetic"}, "notes_on_the_results": {"notes": ["With 2% less and more volume (steps of 0.02 in ln V), and the shape and atoms relaxed, in the same magnetic order, the pressure changes by +3.43 and −3.03 GPa, which is a bulk modulus of 161 GPa. Each 1% of volume changes a by 0.43% and c by 0.13%.", "The r²SCAN+U gap changes by +94 meV when squeezed and by −90 meV when stretched, so dE/d ln V is −4.60 eV and dE/dP is 28.5 meV per GPa.", "The least direct gap changes by +94 meV when squeezed and by −89 meV when stretched, so its dE/d ln V is −4.58 eV and its dE/dP is 28.4 meV per GPa.", "The integral of the spin density's size, which is 0.41 μB per atom, changes by −0.08% when squeezed and by +0.08% when stretched, so d ln m/d ln V is 0.04."]}, "run_times": {"this_property": ["r²SCAN+U relaxation in a fixed cell, 6 runs (24 atoms, 144 k-points, spin-polarised): from 39 s (2 steps) to 64 s (3 steps) on 16 vCPUs (AMD EPYC), summing to 5.0 min.", "r²SCAN+U single point with band energies, 3 runs (24 atoms, 144 k-points, spin-polarised): from 29 s (bands at 56 k-points) to 32 s (bands at 54 k-points) on 16 vCPUs (AMD EPYC), summing to 93 s.", "Together these used 1.7 vCPU-hours."]}}